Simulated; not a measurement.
{"formula": "InSb", "space_group": "F-43m", "property": "relaxed structure and ground state", "method": {"name": "r²SCAN", "program": "dft", "spin_orbit_shift_from": {"band gap": "r²SCAN+SOC", "formation energy": "r²SCAN+SOC"}, "in_general": "The crystal is relaxed with density functional theory in a plane-wave PAW code, using r²SCAN, a meta-GGA functional, with spin. DFT starts from a learned potential's guess (PET-MAD or PET-OMat) where that lies near the starting structure, and from the starting structure too where the guess goes far. A few collinear magnetic orders are tried wherever a moment survives, and the relaxation keeps the starting symmetry unless such an order lowers it. All this is at 0 K, for perfectly ordered crystals, without zero-point energy, spin–orbit coupling, a Hubbard U or long-range dispersion forces."}, "values": {"volume_Å3_per_atom": 35.23, "density_g_per_cm3": 5.58, "formation_energy_eV_per_atom": -0.249, "cohesive_energy_eV_per_atom": 2.72, "band_gap_eV": 0.0, "formation_energy_with_spin_orbit_eV_per_atom": -0.252, "band_gap_with_spin_orbit_eV": 0.0, "magnetic_order": "none"}, "structure": {"cell": {"a": 6.556}, "sites": [["In", "4a", 0, 0, 0], ["Sb", "4c", 0.25, 0.25, 0.25]], "relaxed_in": "r²SCAN", "starting_structure": "a measured one from the Crystallography Open Database", "before_relaxation": {"space_group": "F-43m", "cell": {"a": 6.487}, "sites": [["In", "4a", 0, 0, 0], ["Sb", "4c", 0.25, 0.25, 0.25]]}}, "measured": ["Measured at an unlisted temperature: a = 6.478 Å (Wyckoff, Crystal Structures, volume 1, 1963; COD 9008853). The relaxed volume is 3.7% larger.", "The calculation began from the structure of COD 1538815 (Kolm et al., Physical Review 108, 965, 1957)."], "notes_on_the_results": {"notes": ["Relaxed InSb: space group F-43m, 2 atoms in the primitive cell, 35.23 Å³ per atom, 5.58 g/cm³", "Neighbours: In has 4 Sb at 2.84 Å [tetrahedron]. Sb has 4 In at 2.84 Å [tetrahedron].", "Formation energy: −0.249 eV per atom, from tetragonal In (space group I4/mmm) and rhombohedral Sb (space group R-3m).", "Magnetism: no moments survive from a start with parallel spins.", "Band gap (r²SCAN): none, or under 0.05 eV, as the valence and conduction bands touch or nearly do. They are at most 0.03 eV apart, and the search goes no further. The density of states at the Fermi level, averaged over about 0.1 eV, is under 0.02 per eV per atom.", "Band gap in r²SCAN, with spin–orbit coupling: none, as the valence and conduction bands touch. Without it there is none, or at most 0.03 eV. The coupling hardly changes the density of states at the Fermi level.", "In r²SCAN the coupling lowers the formation energy by 0.003 eV per atom, to −0.252."]}, "run_times": {"this_calculation": ["r²SCAN single point, 3 runs (2 atoms): from 2 s (9×9×9 k-mesh, light settings) to 4 s (9×9×9 k-mesh, spin-polarised, light settings) on 4 vCPUs (Intel Xeon), summing to 9 s.", "r²SCAN relaxation, 3 runs (2 atoms): from 6 s (11×11×11 k-mesh, 2 steps) to 13 s (11×11×11 k-mesh, 4 steps) on 4 vCPUs (Intel Xeon), summing to 28 s.", "r²SCAN single point with band energies, 3 runs (2 atoms, 9×9×9 k-mesh): from 2 s (bands at 2 k-points) to 8 s (bands at 332 k-points) on 4 vCPUs (Intel Xeon), summing to 14 s.", "r²SCAN single point with density of states (2 atoms, 2,000 k-points): 4 s on 4 vCPUs (Intel Xeon).", "r²SCAN+SOC single point with density of states (2 atoms, 2,000 k-points): 16 s on 4 vCPUs (Intel Xeon).", "r²SCAN+SOC single point with band energies (2 atoms, 2,000 k-points, bands at 7 k-points): 12 s on 4 vCPUs (Intel Xeon).", "Together these used 5.5 vCPU-minutes."]}}